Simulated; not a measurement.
{"film": "amorphous In–Zn oxide (In:Zn = 1:2)", "defect": "an added H₂ molecule", "series": "H₂ molecules in amorphous In–Zn oxide (In:Zn = 1:2), from site to site", "method": "Plane-wave PAW DFT in our DFT code, at the one k-point (¼, ¼, ¼) and at the film's own fixed lattice. r²SCAN found the structures, with the middle of a smooth cutoff at 330 eV in the searches and then at 540 eV. HSE06, DD-PBE0 and HISS are single points at those structures, at 510 eV. DD-PBE0 has 1/ε∞ = 0.249 of exact exchange, by the film's calculated ε∞, and HISS is a double range-separated hybrid. An even number of electrons was relaxed without spin, and then tested for a lower magnetic state in r²SCAN, but in the hybrids only at saddles with a narrow gap. \"HSE06, relaxed\" is no single point, but has each structure converged again in HSE06. At each charge DFT relaxed starting structures about the site, and for a full shell that stayed there a learned potential proposed more. The lowest form at the site was taken, which needn't be the lowest in the cell. Where hops were searched, it then settled, step by step, into any lower minimum that it reaches with its electrons kept, either over less than 0.2 eV or, if that minimum is no hop away, by a way no higher than its lowest hop. Values are for the settled form unless they say otherwise. Only intact H₂ was searched, and a split pair may lie lower. Its turning is treated as a harmonic vibration, which is crude in a wide void. A formation energy has the Fermi level at the conduction edge, counts O from ½O₂ and H from ½H₂ at rest, and has Kumagai and Oba's correction for a charge's images. A level (q/q′) is the Fermi level at which those charges tie. Levels are counted from the same method's conduction edge in the perfect cell, with its atoms at rest, so a negative one is in the gap and a positive one in the band. That edge is at Γ, from a 2×2×2 mesh. Electrons that spread over more than a quarter of the atoms are the band's, and give no value. Atoms' shares and charges, lengths and harmonic wavenumbers are r²SCAN's. A free energy adds the ideal gas and three modes for each atom that comes or goes, and no other change in the film's vibrations or edges. To see whether the glass itself had relaxed, each full shell's form was undone, with any missing O put back in the best of up to 25 holes. A form one hop away wasn't, and may include such a gain. It's the end of one of the lowest few hops, and others may end lower. In, Ga and Zn count as bonded to O within 2.65, 2.35 and 2.5 Å, and to H within 2.45, 2.2 and 2.25. A bond to O is broken or made if it passes that by 0.15 Å on both sides. Coordinates are in Å from the O, the vacant site, the H or the middle of two H.", "film's_making": "The film is modelled by 7 cubic, periodic and stoichiometric cells of 156 atoms, with no surface and no hydrogen of their own. A learned potential cooled each from a melt, at 10 K/ps from 1,900 to 700 K, at no pressure. 1 more of this film's cells was dropped for beginning to crystallise. r²SCAN relaxed the cells to zero pressure, though a cube keeps a shear stress of about 1 GPa, and aged them: it put a vacancy (neutral, and +2) or a proton at each O, or a hydride beside each metal atom, relaxed, undid that and relaxed again, and kept any form that was over 0.04 eV lower with no O–O or metal–metal bond. A wider search can still find lower ones. A sputtered or ALD film isn't made so, and its structure may differ.", "known_errors": "At 34 sites r²SCAN's search was repeated with twice the effort and another seed. Of their 60 forms, 49 kept their energy within 0.05 eV. Seven came out lower, by up to 0.4 eV (about 30% of r²SCAN's gap), and four higher, by up to 0.75. Forms in five compositions were relaxed again in cells eight times as large, in r²SCAN at the lower cutoff and with no new search. Some bare vacancies then gave their electrons to the band, and fell by 0.4 to 1.5 eV (30% of r²SCAN's gap or more), so the small cell can hold forms that a film wouldn't. They were all three neutral ones whose filled level lay within 0.3 eV of the conduction edge, three of 13 from there to 0.7, and seven of nine at +1 within 0.6, but none of 13 deeper forms. With electrons kept at the defect, 39 levels moved by 0.05 eV (root mean square; 4% of that gap), and 81 formation energies by 0.06, but 20 others, in which more than five atoms move over 0.5 Å, by 0.18 (15%). At the same structures, 16 r²SCAN levels differed in VASP by 0.04 eV, and 40 formation energies by 0.07 (root mean squares; 3 and 5% of the gap). From each method's conduction edge, 29 levels lay on average 0.57 eV higher in r²SCAN than in the RPA with G₀W₀'s edge, and 0.40 higher in HSE06 (19 and 14% of G₀W₀'s gap). DD-PBE0's and HISS's differed from the RPA's by 2 and 5% of it (root mean squares), though their gaps are 17% wider.", "lab_check": "We found no measured energy of H₂ in such a film, so that is unchecked. In crystalline ZnO, r²SCAN's harmonic H–H stretch was 1.4% under the one that measured lines imply.", "cell": {"atoms": "In24 Zn48 O84", "side_Å": 12.61, "film's_density_g/cm³": 6.17}, "site": "cell 6, site 150, an O that was chosen beside its cell's widest void", "cell's_gap_eV": {"r²SCAN": 1.11, "HSE06": 2.24, "DD-PBE0": 2.92, "HISS": 3.13, "HSE06, relaxed": 2.27}, "charges": [{"charge": "0", "starting_structures": "33, of which 4 went to another place or bonding", "hydrogen_is": "H₂", "hydrogen": [{"nearest_O_Å": 2.544, "other_H_Å": 0.748, "Bader_charge_e": -0.02}, {"nearest_O_Å": 2.529, "other_H_Å": 0.748, "Bader_charge_e": 0.0}], "from_the_chosen_site_Å": 2.78, "film's_change": {"furthest_move": "O by 0.04 Å"}, "atoms_within_3.5_Å_xyz": "H -0.06 -0.32 -0.18; H 0.06 0.32 0.18; O 2.55 0.74 0.21; In -2.68 0.16 -0.23; O -1.90 -1.12 -1.75; O -1.71 1.59 -1.64; O 0.03 2.75 0.96; Zn -0.89 -1.94 2.00; O -0.09 -2.92 0.46; O 0.34 -0.69 2.86; Zn -0.98 0.28 -2.93; O -2.54 -1.34 1.20; Zn 1.78 -2.61 0.03; Zn 1.83 2.59 0.22; In 2.31 -0.21 2.19; Zn -0.58 3.06 -1.13; O 2.27 -1.94 -1.67; Zn -1.55 2.32 2.02", "H's_wavenumbers_cm⁻¹": [4297, 499, 473, 345, 298, 186], "formation_energy_eV": {"r²SCAN": 0.05, "HSE06": 0.16, "DD-PBE0": 0.15, "HISS": 0.1, "HSE06, relaxed": 0.17}, "to_add_for_a_free_energy_eV": {"for its H, against 0.05 bar of H₂": {"100 °C": 0.56, "250 °C": 0.76, "400 °C": 0.95}}}], "note_on_the_runs": "A run of rough relaxations has up to four, with the time of all and the steps of the longest.", "run_times": ["rough r²SCAN relaxations of a search, in our DFT code, 10 runs (156 to 158 atoms): 27 to 401 s each on 8 vCPUs (AMD EPYC).", "relaxations with a learned potential, and not DFT (158 atoms): 8 s on one shared H100.", "r²SCAN relaxation and single point, in our DFT code (158 atoms): 136 s on 8 vCPUs (AMD EPYC).", "single points in HSE06, DD-PBE0, HISS, with the search for lower states, in our DFT code (158 atoms): 590 s on 16 vCPUs (AMD EPYC).", "HSE06 relaxation and single point, in our DFT code (158 atoms): 907 s on 16 vCPUs (Intel Xeon).", "r²SCAN force constants by finite differences, in our DFT code (158 atoms): 552 s on 8 vCPUs (Intel Xeon).", "the molecule H₂ in each method, in our DFT code (2 atoms): 80 s on one H200.", "rough r²SCAN relaxations of a search, in our DFT code (156 atoms): 70 s on 4 vCPUs (AMD EPYC).", "r²SCAN relaxation and single point, in our DFT code (156 atoms): 10 s on one H200.", "single points in HSE06, DD-PBE0, HISS, with the search for lower states, in our DFT code (156 atoms): 33 s on one H200.", "HSE06 relaxation and single point, in our DFT code (156 atoms): 28 s on one H200.", "single points in r²SCAN, HSE06, DD-PBE0, HISS, with the search for lower states, in our DFT code (156 atoms): 98 s on one H200.", "single points in HSE06, with the search for lower states, in our DFT code (156 atoms): 31 s on one H200."]}